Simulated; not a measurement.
{"formula": "VNi2P2", "space_group": "P-3m1", "property": "orbital make-up of the electronic states", "method": {"name": "r²SCAN, with Löwdin's projections of the states", "program": "our DFT code", "known_error": "In our tests on 61 crystals, our DFT code and VASP agreed within 0.05 eV on a centre and 1 point on a share nine times in ten, but another choice of orbitals often changes a share by 10 to 60% of itself, and typically moves a centre by 0.1 eV, or by 0.3 for an early metal's d and 0.7 for a metal's p."}, "notes": ["Our DFT code projects the states on free atoms' orbitals, made orthogonal by Löwdin's method, and our own script averages over energy, so counts and shares are approximate.", "A shell's centre is the mean energy of the middle 80% of its filled states, over all its element's atoms, and its marks are the means around their 10% and 90% points. Its count includes its share of the bonds, so a formally empty shell has one too.", "Energies are from the Fermi level, and states are counted down to −12 eV, or −17 for V 3d and P 3p. A shell may have gaps between its marks, so its centre is a mean and needn't be a level. Weight in a distant band can pull a mark far out, and the centre too.", "Densities of states are of both spins, and are converged to about 5%, except beside narrow peaks and in dips. Those at the Fermi level are averaged over about 0.1 eV, so beside a steep edge they take in its tail.", "The rest of the states lies in shells that aren't named, such as most elements' outer s, or in no orbital, as between the atoms. Most metals' empty p shells aren't projected on, so their neighbours' counts and shares take in part of that weight.", "The remaining notes are on the crystal's structure and ground state.", "r²SCAN can give a metal moments that are too large, or that the real one lacks, and can choose the wrong order."], "caution": "The crystal's structure or ground state is in some doubt; see the notes after the results.", "structure": {"cell": {"a": 3.638, "c": 5.583}, "sites": [["V", "1a", 0, 0, 0], ["Ni", "2d", "1/3", "2/3", 0.3487], ["P", "2d", "1/3", "2/3", 0.7506]], "relaxed_in": "r²SCAN", "starting_structure": "a calculated one from the Alexandria database"}, "values": {"filled_shells": {"V 3d": {"electrons_per_atom": 4.0, "centre_eV": -2.05, "lower_mark_eV": -5.7, "upper_mark_eV": -0.3}, "Ni 3d": {"electrons_per_atom": 8.8, "centre_eV": -2.69, "lower_mark_eV": -4.9, "upper_mark_eV": -1.0}, "P 3p": {"electrons_per_atom": 3.9, "centre_eV": -4.91, "lower_mark_eV": -6.8, "upper_mark_eV": -1.6}}, "states_at_the_fermi_level_per_eV_per_atom": 0.73, "mean_states_per_eV_per_atom_in_ranges_from_the_fermi_level": {"−1.5 to 0 eV": 0.79, "−0.3 to 0 eV": 0.81, "0 to 0.3 eV": 0.62, "0 to 1.5 eV": 0.51}, "shares_at_the_fermi_level_percent": {"Ni 3d": 43, "V 3d": 32, "P 3p": 20, "the rest": 6}, "states_at_the_fermi_level_per_eV_per_atom_of_its_element": {"V 3d": 1.16, "Ni 3d": 0.78, "P 3p": 0.37}}, "ground_state": {"method": "r²SCAN", "program": "our DFT code", "energy_above_hull_meV_per_atom": 68, "magnetic_order": "antiferromagnetic"}, "notes_on_the_results": {"notes": ["Within 1.5 eV of the Fermi level the density of states, per eV and atom and averaged over about 0.1 eV, is highest (0.92) at −0.95 eV. Within 1.5 eV of the Fermi level it is lowest (0.38) at +0.55 eV.", "The remaining notes are on the crystal's structure and ground state.", "A non-collinear magnetic order, of which none was calculated, is likely to be lower.", "In its magnetic order, a distortion strains the crystal by up to 0.7%, which is averaged out in the structure that is given."]}, "run_times": {"this_property": ["Our DFT code, r²SCAN single point with density of states (10 atoms, 700 k-points, 4,332-point k-mesh for the density of states, spin-polarised): 97 s on 16 vCPUs (AMD EPYC)."]}}